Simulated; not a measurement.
{"formula": "Ti5VFe4", "space_group": "P4/mmm", "property": "orbital make-up of the electronic states", "method": {"name": "r²SCAN, with Löwdin's projections of the states", "program": "our DFT code", "known_error": "In our tests on 61 crystals, our DFT code and VASP agreed within 0.05 eV on a centre and 1 point on a share nine times in ten, but another choice of orbitals often changes a share by 10 to 60% of itself, and typically moves a centre by 0.1 eV, or by 0.3 for an early metal's d and 0.7 for a metal's p."}, "notes": ["Our DFT code projects the states on free atoms' orbitals, made orthogonal by Löwdin's method, and our own script averages over energy, so counts and shares are approximate.", "A shell's centre is the mean energy of the middle 80% of its filled states, over all its element's atoms, and its marks are the means around their 10% and 90% points. Its count includes its share of the bonds, so a formally empty shell has one too.", "Energies are from the Fermi level, and states are counted down to −12 eV, or −17 for Ti 3d and V 3d. A shell may have gaps between its marks, so its centre is a mean and needn't be a level. Weight in a distant band can pull a mark far out, and the centre too.", "Densities of states are of both spins, and are converged to about 5%, except beside narrow peaks and in dips. Those at the Fermi level are averaged over about 0.1 eV, so beside a steep edge they take in its tail.", "The rest of the states lies in shells that aren't named, such as most elements' outer s, or in no orbital, as between the atoms. Most metals' empty p shells aren't projected on, so their neighbours' counts and shares take in part of that weight.", "The remaining notes are on the crystal's structure and ground state.", "r²SCAN puts the magnetic metals Cr, Fe and Co too low in energy beside many of their compounds, so one that has been made can seem unstable, most of all where that element is among its competing phases.", "r²SCAN can give a metal moments that are too large, or that the real one lacks, and can choose the wrong order."], "values": {"filled_shells": {"Ti 3d": {"electrons_per_atom": 2.9, "centre_eV": -2.23, "lower_mark_eV": -3.7, "upper_mark_eV": -0.9}, "V 3d": {"electrons_per_atom": 3.9, "centre_eV": -1.62, "lower_mark_eV": -3.0, "upper_mark_eV": -0.6}, "Fe 3d": {"electrons_per_atom": 7.0, "centre_eV": -2.02, "lower_mark_eV": -3.3, "upper_mark_eV": -1.1}}, "states_at_the_fermi_level_per_eV_per_atom": 0.46, "mean_states_per_eV_per_atom_in_ranges_from_the_fermi_level": {"−1.5 to 0 eV": 1.04, "−0.3 to 0 eV": 0.36, "0 to 0.3 eV": 0.4, "0 to 1.5 eV": 1.3}, "shares_at_the_fermi_level_percent": {"Ti 3d": 50, "V 3d": 19, "Fe 3d": 16, "the rest": 15}, "states_at_the_fermi_level_per_eV_per_atom_of_its_element": {"Ti 3d": 0.46, "V 3d": 0.86, "Fe 3d": 0.18}}, "structure": {"cell": {"a": 2.965, "c": 15.108}, "sites": [["Ti", "1a", 0, 0, 0], ["Ti", "2g", 0, 0, 0.1937], ["Ti", "2g", 0, 0, 0.3873], ["V", "1d", 0.5, 0.5, 0.5], ["Fe", "2h", 0.5, 0.5, 0.0969], ["Fe", "2h", 0.5, 0.5, 0.2909]], "relaxed_in": "r²SCAN", "starting_structure": "a calculated one from the Alexandria database"}, "ground_state": {"method": "r²SCAN", "program": "our DFT code", "energy_above_hull_meV_per_atom": 9, "magnetic_order": "antiferromagnetic"}, "notes_on_the_results": {"notes": ["Within 1.5 eV of the Fermi level the density of states, per eV and atom and averaged over about 0.1 eV, is highest (2.51) at −1.40 eV. It stays above half of that from −2.43 to −0.93 eV, which reaches beyond those 1.5 eV. Within 1.5 eV of the Fermi level it is lowest (0.32) at −0.25 eV."]}, "run_times": {"this_property": ["Our DFT code, r²SCAN single point with density of states (20 atoms, 9×9×9 k-mesh, 16×16×16 k-mesh for the density of states, spin-polarised): 3.3 min on 16 vCPUs (AMD EPYC)."]}}